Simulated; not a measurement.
{"formula": "CuWO4", "space_group": "P-1", "property": "relaxed structure and ground state", "method": {"name": "PBE", "program": "dft", "in_general": "The crystal is relaxed with density functional theory in a plane-wave PAW code, using PBE, a GGA functional, with spin. DFT starts from a learned potential's guess (PET-MAD or PET-OMat) where that lies near the starting structure, and from the starting structure too where the guess goes far. A few collinear magnetic orders are tried wherever a moment survives, and the relaxation keeps the starting symmetry unless such an order lowers it. All this is at 0 K, for perfectly ordered crystals, without zero-point energy, spin–orbit coupling, a Hubbard U or long-range dispersion forces."}, "values": {"volume_Å3_per_atom": 11.99, "density_g_per_cm3": 7.19, "formation_energy_eV_per_atom": -1.586, "band_gap_eV": 0.76, "least_direct_gap_eV": 0.79, "magnetic_order": "antiferromagnetic", "net_spin_moment_μB_per_formula_unit": 0.0, "largest_atomic_spin_moment_μB": 0.56}, "structure": {"cell": {"a": 4.898, "b": 4.927, "c": 6.119, "alpha": 86.44, "beta": 78.36, "gamma": 84.91}, "sites": [["Cu", "2i", 0.01, 0.2536, 0.3476], ["W", "2i", 0.4767, 0.2583, 0.8339], ["O", "2i", 0.231, 0.9019, 0.3791], ["O", "2i", 0.2577, 0.4381, 0.6643], ["O", "2i", 0.2882, 0.9586, 0.9232], ["O", "2i", 0.2916, 0.4311, 0.125]], "relaxed_in": "PBE", "starting_structure": "a measured one from the Crystallography Open Database", "before_relaxation": {"space_group": "P-1", "cell": {"a": 4.71, "b": 4.885, "c": 5.845, "alpha": 88.35, "beta": 82.8, "gamma": 87.49}, "sites": [["Cu", "2i", 0.0065, 0.2445, 0.3392], ["W", "2i", 0.4775, 0.2553, 0.8271], ["O", "2i", 0.2365, 0.9015, 0.3802], ["O", "2i", 0.2527, 0.4255, 0.6433], ["O", "2i", 0.2825, 0.9465, 0.909], ["O", "2i", 0.2845, 0.4271, 0.1222]]}}, "measured": ["Measured at an unlisted temperature: a = 4.710 Å, b = 4.885 Å, c = 5.845 Å, α = 88.35°, β = 82.80° and γ = 87.49° (Schofield et al., Acta Crystallographica B, 1997; COD 2101692). The relaxed volume is 8.0% larger. In the measured cell, the relaxed fractional coordinates put every atom within 0.15 Å of its measured place."], "notes_on_the_results": {"notes": ["Relaxed CuWO₄: space group P-1, 12 atoms in the primitive cell, 11.99 Å³ per atom, 7.19 g/cm³", "Neighbours: Cu has 6 O (4 at 1.92 to 2.00 and 2 at 2.72 to 2.73 Å) [CuO₄ square, angles 81 to 97°; 1 more O at 3.07 Å]. W has 6 O at 1.78 to 2.22 Å [WO₆ octahedron, uneven bonds, angles 73 to 103°]. O1 has 1 W at 1.88 Å and 2 Cu at 1.98 and 2.00 Å. O2 has 1 W at 1.78 Å and 2 Cu at 1.92 and 2.72 Å. O3 has 2 W at 1.81 and 2.22 Å (104° apart) and 1 Cu at 2.73 Å. O4 has 1 Cu at 1.96 Å and 2 W at 2.03 and 2.04 Å. The shortest Cu–Cu distance is 3.02 Å, W–W 3.18 Å and Cu–W 3.47 Å.", "Formation energy: −1.586 eV per atom, from fcc Cu (space group Fm-3m), bcc W (space group Im-3m) and O₂ molecules.", "Magnetism: antiferromagnetic, with no net moment. Spins are opposed in all of the Cu–Cu pairs at 3.02 Å and in none at 3.14 Å. The spins form alternating (1 −1 2) layers, 2.3 Å apart. The moments within atomic spheres, whose radii are about 0.4 of each atom's shortest bond and so grow with it, are Cu ±0.56, O2 ±0.04, O4 ±0.06 μB.", "This is the lowest state found from 23 collinear starts. On the structure relaxed from parallel spins, rougher runs with fewer k-points give the states these energies in meV per Cu, by the share of Cu–Cu pairs that are opposed: this order (all at 2.99 Å, none at 3.14 Å, none at 4.80 Å and all at 4.89 Å), −37; half at 2.99 Å, half at 3.14 Å, half at 4.80 Å and half at 4.89 Å, −33; all at 2.99 Å, all at 3.14 Å, all at 4.80 Å and none at 4.89 Å, −32; none at 2.99 Å, none at 3.14 Å, none at 4.80 Å and all at 4.89 Å, −30; parallel, 0. With each relaxed and with the full k-points, this state lies 40 meV per Cu below parallel spins. The list leaves out further states, from −29 up.", "Band gap (PBE): 0.76 eV, indirect. The least direct gap is 0.79 eV. That is in the zone of the magnetic cell, which is twice as large as the crystal's primitive cell and folds its bands."]}, "run_times": {"this_calculation": ["PBE single point, 12 runs (12 atoms): from 5 s (80 k-points, light settings) to 34 s (140 k-points, spin-polarised, light settings) on 4 vCPUs (AMD EPYC), summing to 3.0 min.", "PBE single point, 21 runs (spin-polarised): from 5 s (24 atoms, 40 k-points, light settings) to 36 s (24 atoms, 144 k-points) on 16 vCPUs, summing to 4.2 min.", "PBE relaxation, 4 runs (spin-polarised): from 22 s (12 atoms, 120 k-points, 2 steps) to 52 s (24 atoms, 72 k-points, 7 steps) on 16 vCPUs, summing to 2.5 min.", "PBE single point with band energies, 2 runs (24 atoms, 144 k-points, spin-polarised): 17 s (bands at 30 k-points) and 48 s (bands at 252 k-points) on 16 vCPUs.", "Together these used 2.3 vCPU-hours."]}}